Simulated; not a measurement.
{"series": "Wet etching by water, with 3 further water molecules: Ge(OH)–OGeH₃, with OH or OGeH₃ on the centre", "what_changes": "the number of OGeH₃ groups on the centre", "about": "These values are gathered from the members' own records, and the series may have further members that aren't given here. A pair of members is compared in the methods that have both. The methods disagree on it if two put it in opposite orders, each by more than any stated margin, and it's otherwise too close to tell if one is within that margin. Signs are counted likewise. A percentage is null where the mean size is within the margin. Agreement between methods doesn't show that they're right.", "quantities": [{"quantity": "the free-energy barrier at 25 °C, in kJ/mol, as the largest rise from the separate reactants, their complex or an intermediate", "methods_and_checks": ["Each cluster is a free molecule, whose name gives the bond that breaks after a dash, or as atoms 1 and 2 of its SMILES, and one step's rate isn't a film's etch rate. The functionals' values are def2-TZVPD single points by PySCF 2.15.1, in SMD water unless another continuum is named, on B3LYP-D4's structures, which a learned potential proposed, and with B3LYP-D4's vibrations. Any CCSD(T) is Psi4 1.11's DLPNO, with MP2's correction to the basis limit and ωB97M-V's solvation. The separate reactants are the cluster alone, and the etchant with its waters, each at 1 mol/L but for water, which is pure. Every method's barrier is along the path whose top is the lowest found by ωB97M-V, though it may start from a minimum beside that path, and every method's highest free energy is on that same path, which needn't be the lowest by the other methods. These calculations missed their check against measurements. ωB97M-V's barriers are 13 kJ/mol (17%) off on average for molecules in water, and order 49 of 53 clearly different pairs rightly, but its differences are about as far off as the measured ones are large. Against films' etch rates it's 27 kJ/mol (30%) off for Si, Ge and their compounds, and 44 (54%) too low for metals' oxides. It orders only 24 of 35 clear pairs of films rightly, and wrongly makes nitride faster than silica in dilute HF, and Ge slower than Si in H₂O₂."], "members": [{"member": "Ge(OH)₃–OGeH₃", "note": "Associative.", "ωB97M-V": 66.4, "PBE0-D3(BJ)": 61.9, "r²SCAN-D4": 48.2, "LC-ωPBE-D3(BJ)": 67.6, "ωB97M-V in C-PCM": 70.1}, {"member": "Ge(OGeH₃)(OH)₂–OGeH₃", "note": "Associative.", "ωB97M-V": 66.2, "PBE0-D3(BJ)": 61.0, "r²SCAN-D4": 47.1, "LC-ωPBE-D3(BJ)": 67.4, "ωB97M-V in C-PCM": 67.5}, {"member": "Ge(OGeH₃)₂(OH)–OGeH₃", "note": "Associative.", "ωB97M-V": 67.6, "PBE0-D3(BJ)": 64.2, "r²SCAN-D4": 48.9, "LC-ωPBE-D3(BJ)": 68.7, "ωB97M-V in C-PCM": 60.4}], "agreement": {"margin": 4.0, "all methods": {"on_each_member's_sign": {"agree": 3, "disagree": 0}, "on_each_pair's_order": {"agree": 0, "disagree": 0, "too_close_to_tell": 3}}, "PBE0-D3(BJ) against ωB97M-V": {"on_each_member's_sign": {"agree": 3, "disagree": 0}, "on_each_pair's_order": {"agree": 0, "disagree": 0, "too_close_to_tell": 3}, "mean_difference": -4.37, "mean_absolute_difference_as_percent_of_the_mean_size": 6.5, "mean_absolute_difference_in_changes_between_members_as_percent_of_their_mean_size": null}, "r²SCAN-D4 against ωB97M-V": {"on_each_member's_sign": {"agree": 3, "disagree": 0}, "on_each_pair's_order": {"agree": 0, "disagree": 0, "too_close_to_tell": 3}, "mean_difference": -18.7, "mean_absolute_difference_as_percent_of_the_mean_size": 28.0, "mean_absolute_difference_in_changes_between_members_as_percent_of_their_mean_size": null}, "LC-ωPBE-D3(BJ) against ωB97M-V": {"on_each_member's_sign": {"agree": 3, "disagree": 0}, "on_each_pair's_order": {"agree": 0, "disagree": 0, "too_close_to_tell": 3}, "mean_difference": 1.17, "mean_absolute_difference_as_percent_of_the_mean_size": 1.7, "mean_absolute_difference_in_changes_between_members_as_percent_of_their_mean_size": null}, "ωB97M-V in C-PCM against ωB97M-V": {"on_each_member's_sign": {"agree": 3, "disagree": 0}, "on_each_pair's_order": {"agree": 0, "disagree": 0, "too_close_to_tell": 3}, "mean_difference": -0.733, "mean_absolute_difference_as_percent_of_the_mean_size": 6.1, "mean_absolute_difference_in_changes_between_members_as_percent_of_their_mean_size": null}}}, {"quantity": "the path's highest free energy above the separate reactants at 25 °C, in kJ/mol", "methods_and_checks": ["Each cluster is a free molecule, whose name gives the bond that breaks after a dash, or as atoms 1 and 2 of its SMILES, and one step's rate isn't a film's etch rate. The functionals' values are def2-TZVPD single points by PySCF 2.15.1, in SMD water unless another continuum is named, on B3LYP-D4's structures, which a learned potential proposed, and with B3LYP-D4's vibrations. Any CCSD(T) is Psi4 1.11's DLPNO, with MP2's correction to the basis limit and ωB97M-V's solvation. The separate reactants are the cluster alone, and the etchant with its waters, each at 1 mol/L but for water, which is pure. Every method's barrier is along the path whose top is the lowest found by ωB97M-V, though it may start from a minimum beside that path, and every method's highest free energy is on that same path, which needn't be the lowest by the other methods. These calculations missed their check against measurements. ωB97M-V's barriers are 13 kJ/mol (17%) off on average for molecules in water, and order 49 of 53 clearly different pairs rightly, but its differences are about as far off as the measured ones are large. Against films' etch rates it's 27 kJ/mol (30%) off for Si, Ge and their compounds, and 44 (54%) too low for metals' oxides. It orders only 24 of 35 clear pairs of films rightly, and wrongly makes nitride faster than silica in dilute HF, and Ge slower than Si in H₂O₂."], "members": [{"member": "Ge(OH)₃–OGeH₃", "ωB97M-V": 66.4, "PBE0-D3(BJ)": 61.9, "r²SCAN-D4": 48.2, "LC-ωPBE-D3(BJ)": 67.6, "ωB97M-V in C-PCM": 70.1}, {"member": "Ge(OGeH₃)(OH)₂–OGeH₃", "ωB97M-V": 66.2, "PBE0-D3(BJ)": 61.0, "r²SCAN-D4": 47.1, "LC-ωPBE-D3(BJ)": 67.4, "ωB97M-V in C-PCM": 67.5}, {"member": "Ge(OGeH₃)₂(OH)–OGeH₃", "ωB97M-V": 67.6, "PBE0-D3(BJ)": 64.2, "r²SCAN-D4": 48.9, "LC-ωPBE-D3(BJ)": 68.7, "ωB97M-V in C-PCM": 60.4}], "agreement": {"margin": 4.0, "all methods": {"on_each_member's_sign": {"agree": 3, "disagree": 0}, "on_each_pair's_order": {"agree": 0, "disagree": 0, "too_close_to_tell": 3}}, "PBE0-D3(BJ) against ωB97M-V": {"on_each_member's_sign": {"agree": 3, "disagree": 0}, "on_each_pair's_order": {"agree": 0, "disagree": 0, "too_close_to_tell": 3}, "mean_difference": -4.37, "mean_absolute_difference_as_percent_of_the_mean_size": 6.5, "mean_absolute_difference_in_changes_between_members_as_percent_of_their_mean_size": null}, "r²SCAN-D4 against ωB97M-V": {"on_each_member's_sign": {"agree": 3, "disagree": 0}, "on_each_pair's_order": {"agree": 0, "disagree": 0, "too_close_to_tell": 3}, "mean_difference": -18.7, "mean_absolute_difference_as_percent_of_the_mean_size": 28.0, "mean_absolute_difference_in_changes_between_members_as_percent_of_their_mean_size": null}, "LC-ωPBE-D3(BJ) against ωB97M-V": {"on_each_member's_sign": {"agree": 3, "disagree": 0}, "on_each_pair's_order": {"agree": 0, "disagree": 0, "too_close_to_tell": 3}, "mean_difference": 1.17, "mean_absolute_difference_as_percent_of_the_mean_size": 1.7, "mean_absolute_difference_in_changes_between_members_as_percent_of_their_mean_size": null}, "ωB97M-V in C-PCM against ωB97M-V": {"on_each_member's_sign": {"agree": 3, "disagree": 0}, "on_each_pair's_order": {"agree": 0, "disagree": 0, "too_close_to_tell": 3}, "mean_difference": -0.733, "mean_absolute_difference_as_percent_of_the_mean_size": 6.1, "mean_absolute_difference_in_changes_between_members_as_percent_of_their_mean_size": null}}}, {"quantity": "the free energy of the whole reaction with the neutral reagent, between separate molecules with no explicit water at 25 °C, in kJ/mol", "methods_and_checks": ["Each cluster is a free molecule, whose name gives the bond that breaks after a dash, or as atoms 1 and 2 of its SMILES, and one step's rate isn't a film's etch rate. The functionals' values are def2-TZVPD single points by PySCF 2.15.1, in SMD water unless another continuum is named, on B3LYP-D4's structures, which a learned potential proposed, and with B3LYP-D4's vibrations. Any CCSD(T) is Psi4 1.11's DLPNO, with MP2's correction to the basis limit and ωB97M-V's solvation. The separate reactants are the cluster alone, and the etchant with its waters, each at 1 mol/L but for water, which is pure.", "Against eight measured equilibria, ωB97M-V's net reactions are 28 kJ/mol (109%) too favourable for the four in which HF replaces a borate's OH, and 6 (47%) off on average for the rest."], "members": [{"member": "Ge(OH)₃–OGeH₃", "ωB97M-V": -1.4, "PBE0-D3(BJ)": -2.0, "r²SCAN-D4": -2.5, "LC-ωPBE-D3(BJ)": -0.4, "CCSD(T)": 0.4, "ωB97M-V in C-PCM": 0.5}, {"member": "Ge(OGeH₃)(OH)₂–OGeH₃", "ωB97M-V": -4.8, "PBE0-D3(BJ)": -5.3, "r²SCAN-D4": -6.7, "LC-ωPBE-D3(BJ)": -2.8, "CCSD(T)": -3.6, "ωB97M-V in C-PCM": -4.0}, {"member": "Ge(OGeH₃)₂(OH)–OGeH₃", "ωB97M-V": -2.0, "PBE0-D3(BJ)": -1.8, "r²SCAN-D4": -4.1, "LC-ωPBE-D3(BJ)": 1.1, "ωB97M-V in C-PCM": -1.7}], "agreement": {"margin": 4.0, "all methods": {"on_each_member's_sign": {"agree": 0, "disagree": 0, "too_close_to_tell": 3}, "on_each_pair's_order": {"agree": 0, "disagree": 0, "too_close_to_tell": 3}}, "PBE0-D3(BJ) against ωB97M-V": {"on_each_member's_sign": {"agree": 1, "disagree": 0, "too_close_to_tell": 2}, "on_each_pair's_order": {"agree": 0, "disagree": 0, "too_close_to_tell": 3}, "mean_difference": -0.3, "mean_absolute_difference_as_percent_of_the_mean_size": null, "mean_absolute_difference_in_changes_between_members_as_percent_of_their_mean_size": null}, "r²SCAN-D4 against ωB97M-V": {"on_each_member's_sign": {"agree": 1, "disagree": 0, "too_close_to_tell": 2}, "on_each_pair's_order": {"agree": 0, "disagree": 0, "too_close_to_tell": 3}, "mean_difference": -1.7, "mean_absolute_difference_as_percent_of_the_mean_size": null, "mean_absolute_difference_in_changes_between_members_as_percent_of_their_mean_size": null}, "LC-ωPBE-D3(BJ) against ωB97M-V": {"on_each_member's_sign": {"agree": 0, "disagree": 0, "too_close_to_tell": 3}, "on_each_pair's_order": {"agree": 0, "disagree": 0, "too_close_to_tell": 3}, "mean_difference": 2.03, "mean_absolute_difference_as_percent_of_the_mean_size": null, "mean_absolute_difference_in_changes_between_members_as_percent_of_their_mean_size": null}, "ωB97M-V in C-PCM against ωB97M-V": {"on_each_member's_sign": {"agree": 0, "disagree": 0, "too_close_to_tell": 3}, "on_each_pair's_order": {"agree": 0, "disagree": 0, "too_close_to_tell": 3}, "mean_difference": 1.0, "mean_absolute_difference_as_percent_of_the_mean_size": null, "mean_absolute_difference_in_changes_between_members_as_percent_of_their_mean_size": null}, "CCSD(T) against ωB97M-V": {"on_each_member's_sign": {"agree": 0, "disagree": 0, "too_close_to_tell": 2}, "on_each_pair's_order": {"agree": 0, "disagree": 0, "too_close_to_tell": 1}, "mean_difference": 1.5, "mean_absolute_difference_as_percent_of_the_mean_size": null, "mean_absolute_difference_in_changes_between_members_as_percent_of_their_mean_size": null}}}]}